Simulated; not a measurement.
{"formula": "YbNi3Ga2", "space_group": "P6/mmm", "property": "plasma frequency and Fermi velocity", "method": {"name": "r²SCAN", "program": "The DFT code and BoltzTraP2 26.3.1", "known_error": "In our tests on 28 metals, its plasma frequencies missed the measured ones by 13% in the median and were mostly too high, most of all in the magnets Fe and FeSn, at 1.7 and 2.6 times the measured."}, "notes": ["BoltzTraP2 interpolated the bands from 1152 irreducible k-points. The sums over the Fermi surface are at 300 K, without spin–orbit coupling. The plasma frequency is Drude's, unscreened. All electrons are taken to have one mean free path λ, which isn't calculated. Correlations that make electrons heavier are left out.", "These are the figures of the magnetic order that is given, and can change much with that order.", "The remaining notes are on the crystal's structure and ground state.", "r²SCAN binds trivalent Yb too weakly, by about 0.6 eV for each Yb atom beyond its usual error, and divalent YbCl₂ by 0.4, in our tests against measurement. It also puts Yb's filled 4f levels too high, which narrows the gap of a compound of divalent Yb or closes it."], "caution": "The crystal's structure or ground state is in some doubt; see the notes after the results.", "structure": {"cell": {"a": 8.888, "c": 3.841}, "sites": [["Yb", "1a", 0, 0, 0], ["Yb", "2d", "1/3", "2/3", 0.5], ["Ni", "3f", 0.5, 0, 0], ["Ni", "6l", 0.1791, 0.3582, 0], ["Ga", "6k", 0.32, 0, 0.5]], "relaxed_in": "r²SCAN", "starting_structure": "a calculated one from the Materials Project"}, "values": {"plasma_frequency_eV": 3.6, "rms_fermi_velocity_1e5_m_per_s": 2.88, "resistivity_times_mean_free_path_1e-16_ohm_m2": 15.5, "lowest_plasma_frequency_eV": 2.01, "highest_plasma_frequency_eV": 5.56, "resistivity_times_mean_free_path_along_best_axis_1e-16_ohm_m2": 7.1, "resistivity_times_mean_free_path_along_worst_axis_1e-16_ohm_m2": 38.1, "spin_polarisation_of_current_percent": 30}, "ground_state": {"method": "r²SCAN", "program": "dft", "energy_above_hull_meV_per_atom": 0, "magnetic_order": "ferromagnetic", "kind_of_order_is_decided_in_this_method": false}, "notes_on_the_results": {"notes": ["The plasma frequency is 2.01 eV in the ab plane and 5.56 along c, with a root mean square of 3.60.", "The resistivity times λ is 38.1 × 10⁻¹⁶ Ω m² in the ab plane and 7.10 along c, with a harmonic mean of 15.5.", "The mean plasma frequency is 2.91 eV for the majority spin and 2.13 eV for the minority spin, which add in squares. In these sums the two spins have 0.17 and 0.71 states per eV and atom, with root-mean-square velocities of 5.33 and 1.89 × 10⁵ m/s. With one relaxation time, the current's spin polarisation is 30%, in favour of the majority spin.", "The remaining notes are on the crystal's structure and ground state.", "Two compounds that might be among its lowest competing phases, Yb₂Ni₁₄Ga₃ (structure by analogy, space group P6_3/mmc, with 38 atoms in its primitive cell) and Yb₂Ni₅Ga₅ (structure by analogy, space group Pm, with 36 atoms in its primitive cell), went uncalculated, so the energy above the hull may be too low.", "The magnetic order is undecided, since the lowest states are too close to rank with confidence. DFT often gives a metal weak moments that the real one lacks, so this one's may not be real.", "Spin–orbit coupling takes the ground state's density of states at the Fermi level from 0.90 to 1.47 per eV per atom. So large a change may come from a sharp peak, and is then unreliable."]}, "run_times": {"this_property": ["r²SCAN single point with band energies, with its SCF unconverged, 18 runs (18 atoms, 648 k-points, spin-polarised): from 5.1 min (bands at 160 k-points) to 7.3 min (bands at 208 k-points) on 16 vCPUs (AMD EPYC), summing to 1.9 h.", "r²SCAN single point with band energies, 18 runs (18 atoms, 648 k-points, spin-polarised): from 7.6 min (bands at 160 k-points) to 10 min (bands at 230 k-points) on 32 vCPUs (AMD EPYC), summing to 2.8 h.", "BoltzTraP2, band interpolation and Boltzmann transport, 5 runs (18 atoms, 44 bands): from 10 s (42 irreducible k-points) to 35 s (1,152 irreducible k-points) on 4 vCPUs (AMD EPYC), summing to 88 s.", "Together these used 120 vCPU-hours."]}}